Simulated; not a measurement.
{"formula": "Bi4Si3O12", "space_group": "I-43d", "property": "relaxed structure and ground state", "method": {"name": "LDA", "program": "dft", "in_general": "The crystal is relaxed with density functional theory in a plane-wave PAW code, using LDA, the local density approximation, with spin. DFT starts from a learned potential's guess (PET-MAD or PET-OMat) where that lies near the starting structure, and from the starting structure too where the guess goes far. A few collinear magnetic orders are tried wherever a moment survives, and the relaxation keeps the starting symmetry unless such an order lowers it. All this is at 0 K, for perfectly ordered crystals, without zero-point energy, spin–orbit coupling, a Hubbard U or long-range dispersion forces.", "caveats": ["Spin–orbit coupling, which is left out, may narrow this gap. In our tests on 266 insulators with bismuth, pooled over methods from PBE and r²SCAN to hybrids and G₀W₀, it took 0.45 eV off the gap in the median, and up to 1.7.", "Its PAW files were made for PBE, and in tests two programs' LDA formation energies typically differed by 0.01 eV per atom, and by 0.02 in oxides."]}, "values": {"volume_Å3_per_atom": 13.77, "density_g_per_cm3": 7.06, "formation_energy_eV_per_atom": -2.315, "band_gap_eV": 4.02, "least_direct_gap_eV": 4.07, "magnetic_order": "none"}, "structure": {"cell": {"a": 10.153}, "sites": [["Bi", "16c", 0.0803, 0.0803, 0.0803], ["Si", "12a", 0.375, 0, 0.25], ["O", "48e", 0.0381, 0.1199, 0.6888]], "relaxed_in": "LDA", "starting_structure": "a measured one from the Crystallography Open Database", "before_relaxation": {"space_group": "I-43d", "cell": {"a": 10.287}, "sites": [["Bi", "16c", 0.0849, 0.0849, 0.0849], ["Si", "12a", 0.375, 0, 0.25], ["O", "48e", 0.0389, 0.119, 0.691]]}}, "measured": ["Measured at an unlisted temperature: a = 10.287 Å (Zeitschrift für Kristallographie 212, 48, 1997; COD 9011510). The relaxed volume is 3.9% smaller. In the measured cell, the relaxed fractional coordinates put every atom within 0.09 Å of its measured place."], "notes_on_the_results": {"notes": ["Relaxed Bi₄Si₃O₁₂: space group I-43d, 38 atoms in the primitive cell, 13.77 Å³ per atom, 7.06 g/cm³", "Neighbours: Bi has 6 O (3 at 2.18 and 3 at 2.53 Å). Si has 4 O at 1.63 Å [SiO₄ tetrahedron, angles 107 to 114°]. O has 1 Si at 1.63 Å and 2 Bi at 2.18 and 2.53 Å. The shortest Bi–Si distance is 3.48 Å and Bi–Bi 3.81 Å.", "Formation energy: −2.315 eV per atom, from rhombohedral Bi (space group R-3m), Si (space group Fd-3m) and O₂ molecules.", "Magnetism: no moments survive from a start with parallel spins.", "Band gap (LDA): 4.02 eV, indirect, from H to a point near k = (0.73, 0.07, 0). At their nearest, the two edges' k-points lie 0.17 Å⁻¹ apart. The least direct gap is 4.07 eV, at a point near k = (0.8, 0, 0). Spin–orbit coupling, which is left out, may narrow this gap. In our tests on 266 insulators with bismuth, pooled over methods from PBE and r²SCAN to hybrids and G₀W₀, it took 0.45 eV off the gap in the median, and up to 1.7. Here k is in the reciprocal axes of the conventional cell."]}, "run_times": {"this_calculation": ["The learned potential PET-MAD, first guess at the structure, which DFT may not use (38 atoms): 10 s on 4 vCPUs (AMD EPYC).", "LDA single point, 2 runs (38 atoms): 20 s (5×5×5 k-mesh) and 28 s (3×3×3 k-mesh, spin-polarised) on 4 vCPUs (AMD EPYC).", "LDA relaxation (38 atoms, 3×3×3 k-mesh, 7 steps): 82 s on 4 vCPUs (AMD EPYC).", "LDA single point with band energies, 2 runs (38 atoms, 3×3×3 k-mesh, bands at 22 k-points): 16 to 18 s each on 16 vCPUs (AMD EPYC).", "LDA single point with band energies (38 atoms, 3×3×3 k-mesh, bands at 11 k-points): 42 s on 4 vCPUs (AMD EPYC).", "Together these used 21 vCPU-minutes."]}}